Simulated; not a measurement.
{"formula": "SiC", "space_group": "F-43m", "property": "the optical frequencies, with the atoms that move in each", "method": {"name": "lattice dynamics at Γ, starting from the crystal as relaxed in HSEsol", "program": "our DFT code", "run_in": "HSEsol", "as_run": ["Our DFT code calculated the vibrations at Γ by perturbation theory in HSEsol, for the relaxed crystal."], "in_general": "The harmonic frequencies at the zone centre of the primitive cell are calculated in the ground state's own method and magnetic order, for a metal or an insulator. They leave out the longitudinal shift, anharmonicity and the rest of the zone, so they can't show that a crystal is stable. Against 15 or more crystals' measurements, r²SCAN's and HSE06's highest frequency was typically 2 or 3% off, more if soft. Our DFT code gives the force constants, or VASP the forces on displaced atoms, from which our own scripts take them. The scripts impose the crystal's symmetry and the acoustic sum rule, and find the modes."}, "notes": ["Our DFT code calculated the vibrations at Γ by perturbation theory in HSEsol, for the relaxed crystal."], "values": {"lowest_optical_vibration_at_Γ_in_cm⁻¹": 818, "highest_vibration_at_Γ_without_the_longitudinal_shift_in_cm⁻¹": 818}, "structure": {"cell": {"a": 4.334}, "sites": [["Si", "4a", 0, 0, 0], ["C", "4c", 0.25, 0.25, 0.25]], "relaxed_in": "HSEsol", "starting_structure": "a measured one from the Crystallography Open Database"}, "notes_on_the_results": {"notes": ["Optical vibrations at Γ in cm⁻¹: 818 (×3). Its kinetic energy is 70% C and 30% Si. In a polar crystal these are the transverse frequencies.", "Each element's frequency in cm⁻¹, if one of its atoms moved in every primitive cell, all in step, with the other atoms held, as a root mean square over sites and directions: Si 447 and C 684. That leaves out the forces between an atom and its own copies, the nearest 3.1 Å away, so an atom that moved alone could be far faster. The root mean square of all the frequencies at Γ, with the three acoustic ones as zero, is 578 cm⁻¹."]}, "run_times": {"this_calculation": ["Our DFT code, HSEsol DFPT Γ-point phonons with their ground state (2 atoms, 432 k-points): 10 s on 16 vCPUs (Intel Xeon)."]}}